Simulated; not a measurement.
{"formula": "CaMoO4", "space_group": "I4_1/a", "property": "the gap in a hybrid made for molecules, with unscreened exchange at long range", "method": {"name": "a long-range corrected hybrid, starting from the crystal as relaxed in r²SCAN", "program": "dft", "settings": {"hybrid": "CAM-B3LYP"}, "run_in": "CAM-B3LYP", "as_run": ["The DFT code calculated the crystal as relaxed in r²SCAN, with no atom moved, in CAM-B3LYP, which has 19% exact exchange at short range and 65% at long range, with parameters fitted to molecules."], "in_general": "CAM-B3LYP (Yanai et al., 2004) and LC-ωPBE (Vydrov and Scuseria, 2006) lack a crystal's screening. Spin–orbit coupling and zero-point motion are left out. Allowing for those, in our tests CAM-B3LYP's gaps were 1 to 3 eV too wide in semiconductors and main-group oxides, and LC-ωPBE's 4 to 5, reaching 5 and 7 with partly filled d shells. CAM-B3LYP was within about 1 eV in alkali halides and alkaline-earth fluorides. The DFT code gives the levels and the moments. Our own scripts find the band edges, taking levels between the k-mesh's points from a like hybrid of shorter range."}, "notes": ["The DFT code calculated the crystal as relaxed in r²SCAN, with no atom moved, in CAM-B3LYP, which has 19% exact exchange at short range and 65% at long range, with parameters fitted to molecules."], "values": {"band_gap_by_CAM-B3LYP_in_eV": 8.09}, "structure": {"origin_choice": 2, "cell": {"a": 5.226, "c": 11.383}, "sites": [["Ca", "4a", 0, 0.25, 0.125], ["Mo", "4b", 0, 0.25, 0.625], ["O", "16f", 0.1506, 0.0075, 0.7097]], "relaxed_in": "r²SCAN", "starting_structure": "a measured one from the Crystallography Open Database"}, "notes_on_the_results": {"notes": ["Band gap (CAM-B3LYP): 8.09 eV, direct, at Γ. r²SCAN's own gap is 3.80 eV, and direct."]}, "run_times": {"this_calculation": ["CAM-B3LYP single point (12 atoms, 32 k-points): 11 s on 16 vCPUs (Intel Xeon).", "The DFT code, double-range-separated hybrid single point with band energies (12 atoms, 32 k-points, bands at 2 k-points): 13 s on 16 vCPUs (AMD EPYC).", "Together these used 6.4 vCPU-minutes."]}}